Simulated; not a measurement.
{"fragment": "cyclo[C(CH)CCCHCH]", "formula": "C6H3", "face": "NiSi₂(111)", "about": "Part of a network of reactions for the thermal atomic layer deposition of NiSi2 on itself. The slab was cut from the crystal at rev-vdW-DF2's lattice (a = 5.437 Å), and is 10.9 Å thick, with its lowest 50% of atoms held and Si outermost. In rev-vdW-DF2 it had the lowest surface energy of 18 endings of 9 low-index faces that aren't polar, each in its smallest cell, at chemical potentials midway between those of the film's equilibria with its two neighbouring solids. In rev-vdW-DF2's tests of this slab with Cl, CO and an adatom, a finer k-mesh than the energies' moved an energy of adsorption by up to 0.02 eV (2.5%), a wider cell (where the site was the same) by 0.009 eV (1.1%), and more held layers by 0.01 eV (1.2%), where the percentages are of those energies' mean size.", "method": "Plane-wave PAW DFT. rev-vdW-DF2 made the structures and vibrations, from starts that learned potentials proposed, and r²SCAN+rVV10, optB88-vdW and RPBE are single points on those structures. optB88-vdW is close kin to rev-vdW-DF2, so their agreement shows little, and RPBE has no dispersion, so it binds large fragments too weakly. A star marks what is adsorbed. Each fragment is alone in its cell on a clean face, where a film that grows is crowded and rough. Energies are electronic, with no zero-point energy unless they say so. The slab is Ni36Si72, with its lowest 54 atoms held, in a cell of 1.15 nm² by 27.5 Å, with a dipole correction. Its k-mesh is 2×2 shifted for structures and 3×3 shifted for energies, which are extrapolated from a Gaussian smearing of 0.2 eV. Each energy had a search for lower electronic states. rev-vdW-DF2's also tested for a magnet, and the other methods have spin only where it found one. Free molecules and solids were relaxed in rev-vdW-DF2 too, in cells and meshes of their own, and each method has one cutoff for them and the slab. Atoms count as bonded within 1.22 times the sum of their covalent radii plus 0.1 Å, and hollows of different stacking aren't told apart. Wavenumbers are with the slab held still, so by the reduced mass the stretch of a bond to one of its atoms is too low, by up to about half where that atom is much the lighter.", "search": "The learned potential PET-MAD relaxed 112 starts, which were made by docking it at random sites. It then tried 96 changes to the lowest. Another learned potential relaxed 144 more starts. DFT relaxed 3 of the proposed structures.", "known_errors": ["Against 9 binding energies of H, O and small molecules on Ru, Rh and Ir, derived from measurements, the mean absolute error was 0.33 eV (29% of the mean size) in rev-vdW-DF2, 0.49 (43%) in r²SCAN+rVV10, 0.33 (29%) in optB88-vdW and 0.29 (25%) in RPBE. In rev-vdW-DF2, all of them were too strong. RPBE's error is mostly that of NH₃ and two alkanes, which it binds too weakly or not at all. In rev-vdW-DF2, 7 differences between them of over 0.2 eV (0.61 on average) were 25% off, and 100% had the right sign. So rev-vdW-DF2 missed our pass mark (0.2 eV and 25%, with differences under 50% off and 85% right in sign). Trends between faces are barely tested. No measured case had a halogen, a precursor or a large ligand, or was on Mo or a compound.", "A random 75 early fragments were searched again, about three times as hard and from another seed. In rev-vdW-DF2 that found a state over 0.1 eV lower (3% of a mean formation energy) in 6 of them, by at most 0.8 eV. The larger ones among them had had about 50 to 65 starts on PET-MAD, where later ones have 112."], "first_starts_that_became_something_else_on_PET-MAD": {"[CH][C]1[C]2[C][CH][CH]12*": 1, "cyclo[C(CH)CCCCH]* + H*": 1, "cyclo[CCH(C)CCHCH]*": 1, "[CH][C]1[CH][CH]2[C][C]12*": 1}, "formation_energy_eV": {"reaction": "6 CH4(g) → cyclo[C(CH)CCCHCH]* + 10.5 H2(g)", "rev-vdW-DF2": 8.15, "r²SCAN+rVV10": 9.06, "optB88-vdW": 8.16, "RPBE": 9.96, "range": "1.81 eV, 20% of their mean size (0.91 eV without RPBE)", "signs": "agree"}, "in_rev-vdW-DF2": {"bonded": "C to 1 Ni and 1 Si (×3); C to 1 Si", "bonds_to_the_slab_Å": {"C1–Si(s)": [1.86], "C1–Ni(s)": [2.19], "C4–Si(s)": [1.84], "C4–Ni(s)": [2.3], "C5–Si(s)": [1.96], "C5–Ni(s)": [2.16], "C6–Si(s)": [2.06]}, "own_bonds_Å": {"C1–H2": 1.1, "C1–C3": 1.5, "C3–C4": 1.45, "C4–C5": 1.45, "C5–C6": 1.5, "C6–H7": 1.09, "C3–C8": 1.39, "C6–C8": 1.47, "C8–H9": 1.09}, "bader_charge_e": -2.69, "bader_charges_e": {"C1": -0.86, "H2": 0.05, "C3": -0.01, "C4": -0.76, "C5": -0.7, "C6": -0.43, "H7": 0.06, "C8": -0.09, "H9": 0.06}, "work_function_eV": {"clean": 4.74, "with_it": 4.46}, "d_band_centre_of_the_bonded_atoms_when_clean_eV": -2.67, "largest_move_of_a_slab_atom_Å": 0.28, "wavenumbers_cm-1": "181 227 269 297 368 394 488 570 585 671 675 714 807 833 846 954 998 1017 1115 1173 1191 1229 1262 1433 3018 3071 3111", "poses_and_their_eV_above_it_on_the_structures_mesh": [["C to 1 Ni and 1 Si (×3); C to 1 Si", 0.0], ["C to 1 Si (×4); C to 1 Ni and 1 Si", 0.11], ["C to 1 Si (×2); C to 1 Ni and 1 Si", 0.37]], "structure_Å": "C1 0.00 0.00 1.32; H2 0.74 -0.33 2.06; C3 -1.45 -0.13 1.68; C4 -2.26 -1.22 1.16; C5 -3.67 -0.90 1.21; C6 -3.70 0.48 1.79; H7 -4.58 0.89 2.29; C8 -2.33 0.84 2.15; H9 -2.05 1.79 2.59; Ni(s) 0.51 -0.93 -0.60; Si(s) 0.45 1.39 0.17; Ni(s) -3.19 -0.79 -0.89; Si(s) -1.37 -2.16 -0.14; Si(s) -5.06 -1.84 0.20; Si(s) -3.38 1.41 -0.02"}, "run_times": ["a search for a fragment's poses with the learned potential PET-MAD (117 atoms): 819 s on 16 vCPUs (AMD EPYC).", "relaxations with a learned potential, and not DFT (117 atoms): 19 s on one shared H100.", "rev-vdW-DF2 relaxation of a slab, 4 runs (108 to 117 atoms): 33 to 131 s each on 16 vCPUs (AMD EPYC, Intel Xeon).", "rev-vdW-DF2 single point on a slab, with a search for lower electronic states, 3 runs (108 to 117 atoms): 26 to 417 s each on 16 vCPUs (AMD EPYC, Intel Xeon).", "r²SCAN+rVV10 single point on a slab, with a search for lower electronic states, 2 runs (108 to 117 atoms): 128 to 412 s each on 16 vCPUs (AMD EPYC, Intel Xeon).", "optB88-vdW single point on a slab, with a search for lower electronic states, 2 runs (108 to 117 atoms): 47 to 68 s each on 16 vCPUs (AMD EPYC).", "RPBE single point on a slab, with a search for lower electronic states, 2 runs (108 to 117 atoms): 45 to 65 s each on 16 vCPUs (AMD EPYC, Intel Xeon).", "rev-vdW-DF2 force constants of an adsorbate by finite differences in the DFT code, 2 runs (117 atoms): 369 to 444 s each on 16 vCPUs (AMD EPYC)."]}